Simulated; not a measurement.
{"formula": "SrDy2S4", "space_group": "Pnma", "property": "refractive index and optical absorption", "method": {"name": "r²SCAN by independent particles, moved to HSE06's gap, without excitons, local fields, phonons or spin–orbit coupling", "program": "our DFT code"}, "notes": ["The 4f electrons of Dy are held in the core, so every transition from or to them is missing, and the real crystal can absorb light below these onsets.", "The onsets share the error of HSE06's gap. In our tests on six semiconductors with 4f electrons in the core, HSE06's gap was narrower than the measured one, mostly an edge of absorption, by 0.35 eV on average and by up to 0.6.", "The remaining notes are on the crystal's structure and ground state.", "Dy is calculated as trivalent, with its 4f electrons held in the core, so their moment and levels are left out. Its PAW file is pslibrary's, regenerated with an added f projector that was set by agreement with VASP.", "The gap in r²SCAN is usually too narrow, but the 4f levels that are left out, above all Pr's and Tb's, can really lie inside a wide gap, and make the real one narrower still."], "values": {"refractive_index_at_long_wavelengths": 2.34, "electronic_permittivity": 5.47, "refractive_index_at_589_nm": 2.46, "refractive_index_at_589_nm_by_polarisation": {"along a": 2.42, "along b": 2.48, "along c": 2.47}, "birefringence_at_long_wavelengths": 0.053, "birefringence_at_589_nm": 0.065, "abbe_number": null, "onset_of_direct_absorption_at_1_per_μm_eV": 3.44, "onset_above_band_gap_eV": 0.75, "onset_of_direct_absorption_at_10_per_μm_eV": 4.02, "direct_absorption_at_589_nm_per_μm": 0, "efficiency_of_an_ideal_solar_cell_0.5_μm_thick_by_direct_absorption_percent": 2.0}, "structure": {"cell": {"a": 12.018, "b": 3.986, "c": 14.331}, "sites": [["Sr", "4c", 0.2421, 0.25, 0.1619], ["Dy", "4c", 0.0674, 0.25, 0.3897], ["Dy", "4c", 0.0813, 0.25, 0.8992], ["S", "4c", 0.0859, 0.25, 0.5783], ["S", "4c", 0.2929, 0.25, 0.8259], ["S", "4c", 0.3704, 0.25, 0.5272], ["S", "4c", 0.4767, 0.25, 0.284]], "relaxed_in": "r²SCAN", "starting_structure": "a calculated one from the Materials Project"}, "ground_state": {"method": "r²SCAN", "program": "our DFT code", "energy_above_hull_meV_per_atom": 0, "magnetic_order_without_4f_moments": "none"}, "notes_on_the_results": {"notes": ["Every transition is moved up by 0.51 eV, which makes the least direct gap 2.69 eV, as in HSE06. That is also its band gap.", "The transition across r²SCAN's least direct gap, at Γ, is forbidden or nearly so: its Kane energy 2|p|²/m is under 0.01 eV. The first transition at that point whose mean Kane energy is 1 eV or more lies 0.94 eV higher.", "Direct absorption that is under 1 per μm, but can still matter in a thick piece, begins at the least direct gap of 2.69 eV.", "Some polarisation reaches 1 per μm at 3.25 eV, and at 3.56 eV all of them do, a spread of 0.32 eV. By axis, it is first reached at 3.46 eV along a, 3.56 eV along b and 3.25 eV along c.", "Up to 10 eV, the mean ε₂, smoothed, has peaks of 7.7 at 4.8 eV and 8.1 at 7.1 eV.", "The mean index rises by 0.0998 from 656 to 486 nm, for an Abbe number of 14.6, which doesn't count, since the crystal absorbs at or near those wavelengths.", "Sunlight (AM1.5G) offers 4.1 mA/cm² above the band gap of 2.69 eV, of which a film 500 nm thick on a mirror, with no reflection at its front, absorbs 0.9. With only the radiative loss of a perfect absorber with that gap, a film's efficiency would be 2.0%."], "on_the_method": {"known_error": "We have no test with 4f electrons held in the core, and in our tests on 54 other crystals with direct gaps over 1.2 eV, it missed the refractive index measured below the gap by 3% on average."}}, "run_times": {"this_property": ["Our DFT code, HSE06 single point with band energies (28 atoms, 12 k-points, bands at 2 k-points): 2.5 min on 32 vCPUs (AMD EPYC).", "Our DFT code, r²SCAN single point with independent-particle optics (28 atoms, 24 k-points, 185 empty bands): 6.3 min on 16 vCPUs (AMD EPYC).", "Our DFT code, r²SCAN single point with independent-particle optics (28 atoms, 24 k-points, 1 k-point for the optics, 108 empty bands): 68 s on 4 vCPUs (AMD EPYC).", "Together these used 3.1 vCPU-hours."]}}